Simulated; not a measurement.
{"formula": "Rb2CuAuH6", "space_group": "I4/mmm", "property": "effective masses", "method": {"name": "r²SCAN without spin–orbit coupling or phonons, as the bare bands' conductivity masses, averaged over each edge's carriers at 300 K", "program": "The DFT code and BoltzTraP2 26.3.1", "known_error": "In our tests against HSE06 with spin–orbit coupling, r²SCAN's mean masses were 8% off for the electrons of 12 semiconductors and 13% off for the holes of nine, which were mostly too light."}, "notes": ["A carrier's mass is the harmonic mean over directions.", "The distance to the next band is the least at one k-point, among the states within 0.1 eV of the edge.", "Spin–orbit coupling on its heavy atoms can change the masses markedly.", "Coordinates of k are in the reciprocal axes of the conventional cell.", "The remaining notes are on the crystal's structure and ground state.", "The gap in r²SCAN is typically 20 to 30% too narrow, by our tests."], "structure": {"cell": {"a": 5.747, "c": 9.126}, "sites": [["Rb", "4d", 0, 0.5, 0.25], ["Cu", "2a", 0, 0, 0], ["Au", "2b", 0, 0, 0.5], ["H", "4e", 0, 0, 0.1691], ["H", "8h", 0.2959, 0.2959, 0]], "relaxed_in": "r²SCAN", "starting_structure": "a calculated one, made by putting other elements into a structure from the Materials Project or the Crystallography Open Database and relaxing it with the learned potential PET-OMat"}, "values": {"electron_mass_mₑ": 0.63, "electron_masses_by_direction_mₑ": {"in the ab plane": 0.44, "along c": 3.6}, "electron_density_of_states_mass_mₑ": 4.2, "effective_density_of_conduction_states_at_300_K_per_cm3": 2.1e+20, "conduction_bottom_at": "zone-boundary point k = (0.5, 0, 0.5)", "distance_to_the_next_conduction_band_eV": 0.94, "hole_mass_mₑ": 0.47, "hole_masses_by_direction_mₑ": {"in the ab plane": 0.34, "along c": 2.1}, "hole_density_of_states_mass_mₑ": 1.5, "effective_density_of_valence_states_at_300_K_per_cm3": 4.7e+19, "valence_top_at": "near k = (0.43, 0, 0.04)", "distance_to_the_next_valence_band_eV": 0.87}, "ground_state": {"method": "r²SCAN", "program": "dft", "energy_above_hull_meV_per_atom": 46, "magnetic_order": "none"}, "run_times": {"this_property": ["r²SCAN single point with band energies, 2 runs (10 atoms, 75 k-points): 5 s (bands at 2 k-points) and 7 s (bands at 40 k-points) on 4 vCPUs (AMD EPYC).", "r²SCAN single point with band energies, 5 runs (10 atoms, 75 k-points): from 4 s (bands at 260 k-points) to 14 s (bands at 320 k-points) on 16 vCPUs, summing to 38 s.", "BoltzTraP2, band interpolation and Boltzmann transport (10 atoms, 2 bands, 725 irreducible k-points): 19 s on 4 vCPUs (Intel Xeon).", "Together these used 12 vCPU-minutes."]}}